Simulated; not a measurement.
{"formula": "BaNiIn3", "space_group": "I4mm", "property": "relaxed structure and formation energy", "method": {"name": "r²SCAN", "program": "dft", "known_error": "On alloys and other crystals with few anions or none in our tests, it missed measured formation enthalpies by 0.05 eV per atom and volumes by 1.5% on average. Its competing phases and elements may have used any of our builds. Put on one zero, their energies agreed within 0.13 meV per atom in nine of ten, but about one magnetic run in fifty ended in another state."}, "notes": ["A learned potential took the relaxation's first steps, and DFT finished it. No distortion of lower symmetry was looked for, except any that an order of spins or orbitals brings, so the crystal may be unstable against one.", "The hull is built from a list of measured and predicted phases of these elements, in the same method. Most of those were relaxed by a learned potential and then loosely by DFT, which in a few left the potential's cell as it was.", "In our tests the cohesive energies of 22 transition metals missed by 0.4 eV per atom on average, and a compound carries its elements' errors in proportion.", "The states at the Fermi level are averaged over about 0.1 eV.", "A label such as In1 counts that element's sites, in the structure's order.", "The formation energy is relative to bcc Ba, ferromagnetic fcc Ni and tetragonal In.", "Our list of phases has no other structure of this formula, so none was compared."], "values": {"formation_energy_eV_per_atom": -0.392, "energy_above_hull_meV_per_atom": 90, "cohesive_energy_eV_per_atom": 3.17, "band_gap_eV": 0.0, "states_at_fermi_level_per_eV_per_atom": 0.6, "unenhanced_sommerfeld_coefficient_mJ_per_K2_per_mol_of_atoms": 1.41, "density_g_per_cm3": 6.95, "volume_Å3_per_atom": 25.82, "magnetic_order": "none", "dimensions_of_bonding": 3, "is_polar": true, "nearest_neighbours_Å": {"Ni–In": 2.58, "Ba–In": 3.52}, "neighbours": {"Ba": "12 In (4 at 3.52, 4 at 3.59 and 4 at 3.82 Å) and 4 Ni at 3.72 Å", "Ni": "5 In (1 at 2.58 and 4 at 2.64 Å) and 4 Ba at 3.72 Å", "In1": "1 Ni at 2.58 Å, 4 In at 3.09 Å and 4 Ba at 3.52 Å", "In2": "2 Ni at 2.64 Å (129° apart), 6 In (2 at 3.09 and 4 at 3.37 Å) and 4 Ba (2 at 3.59 and 2 at 3.82 Å) [distorted cuboctahedron]"}, "lowest_mixture_of_other_formulas": [{"formula": "BaIn2", "space_group": "Imma", "share_of_atoms": 0.6, "formation_energy_eV_per_atom": -0.655, "structure_is_from": "the Materials Project"}, {"formula": "NiIn", "space_group": "P6/mmm", "share_of_atoms": 0.4, "formation_energy_eV_per_atom": -0.222, "structure_is_from": "the Materials Project"}], "energy_above_that_mixture_meV_per_atom": 90}, "structure": {"cell": {"a": 4.77, "c": 11.347}, "sites": [["Ba", "2a", 0, 0, 0], ["Ni", "2a", 0, 0, 0.3622], ["In", "2a", 0, 0, 0.5893], ["In", "4b", 0, 0.5, 0.263]], "relaxed_in": "r²SCAN", "before_relaxation": {"source": "a guess, made by putting other elements into a known structure and scaling its cell", "space_group": "I4mm", "cell": {"a": 4.761, "c": 11.568}, "sites": [["Ba", "2a", 0, 0, 0], ["Ni", "2a", 0, 0, 0.3698], ["In", "2a", 0, 0, 0.5985], ["In", "4b", 0, 0.5, 0.2593]]}}, "notes_on_the_results": {"notes": ["No lower state came from starting with parallel or opposed spins."]}, "run_times": {"relaxation_and_ground_state": ["The learned potential PET-OMat, first guess at the structure, which DFT may not use (5 atoms): 9 s on 4 vCPUs (AMD EPYC).", "r²SCAN single point, 9 runs: from 7 s (5 atoms, 243 k-points, light settings) to 17 s (10 atoms, 128 k-points, spin-polarised, light settings) on 4 vCPUs (AMD EPYC), summing to 1.7 min.", "r²SCAN single point (10 atoms, 128 k-points, spin-polarised, light settings): 9 s on 16 vCPUs (AMD EPYC).", "r²SCAN relaxation (5 atoms, 288 k-points, 6 steps): 16 s on 4 vCPUs (AMD EPYC).", "r²SCAN single point with band energies (5 atoms, 400 k-points, bands at 153 k-points): 21 s on 4 vCPUs (AMD EPYC).", "Together these used 12 vCPU-minutes."]}}